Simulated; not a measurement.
{"formula": "Cr2AlSi3", "space_group": "P4mm", "property": "orbital make-up of the electronic states", "method": {"name": "r²SCAN, with Löwdin's projections of the states", "program": "our DFT code", "known_error": "In our tests on 61 crystals, our DFT code and VASP agreed within 0.05 eV on a centre and 1 point on a share nine times in ten, but another choice of orbitals often changes a share by 10 to 60% of itself, and typically moves a centre by 0.1 eV, or by 0.3 for an early metal's d and 0.7 for a metal's p."}, "notes": ["Our DFT code projects the states on free atoms' orbitals, made orthogonal by Löwdin's method, and our own script averages over energy, so counts and shares are approximate.", "A shell's centre is the mean energy of the middle 80% of its filled states, over all its element's atoms, and its marks are the means around their 10% and 90% points. Its count includes its share of the bonds, so a formally empty shell has one too.", "Energies are from the Fermi level, and states are counted down to −17 eV. A shell may have gaps between its marks, so its centre is a mean and needn't be a level. Weight in a distant band can pull a mark far out, and the centre too.", "Densities of states are of both spins, and are converged to about 5%, except beside narrow peaks and in dips. Those at the Fermi level are averaged over about 0.1 eV, so beside a steep edge they take in its tail.", "The rest of the states lies in shells that aren't named, such as most elements' outer s, or in no orbital, as between the atoms. Most metals' empty p shells aren't projected on, so their neighbours' counts and shares take in part of that weight.", "The remaining notes are on the crystal's structure and ground state.", "r²SCAN puts the magnetic metals Cr, Fe and Co too low in energy beside many of their compounds, so one that has been made can seem unstable, most of all where that element is among its competing phases.", "r²SCAN can give a metal moments that are too large, or that the real one lacks, and can choose the wrong order."], "caution": "The crystal's structure or ground state is in some doubt; see the notes after the results.", "values": {"filled_shells": {"Cr 3d": {"electrons_per_atom": 5.6, "centre_eV": -1.85, "lower_mark_eV": -5.4, "upper_mark_eV": -0.6}, "Al 3p": {"electrons_per_atom": 2.1, "centre_eV": -4.59, "lower_mark_eV": -10.4, "upper_mark_eV": -1.0}, "Si 3p": {"electrons_per_atom": 2.7, "centre_eV": -4.62, "lower_mark_eV": -9.7, "upper_mark_eV": -1.4}}, "states_at_the_fermi_level_per_eV_per_atom": 0.28, "mean_states_per_eV_per_atom_in_ranges_from_the_fermi_level": {"−1.5 to 0 eV": 0.74, "−0.3 to 0 eV": 0.28, "0 to 0.3 eV": 0.27, "0 to 1.5 eV": 0.26}, "shares_at_the_fermi_level_percent": {"Cr 3d": 81, "Si 3p": 9, "Al 3p": 4, "the rest": 5}, "states_at_the_fermi_level_per_eV_per_atom_of_its_element": {"Cr 3d": 0.68, "Al 3p": 0.071, "Si 3p": 0.053}}, "structure": {"cell": {"a": 3.059, "c": 7.769}, "sites": [["Cr", "1a", 0, 0, 0], ["Cr", "1b", 0.5, 0.5, 0.4775], ["Al", "1a", 0, 0, 0.6554], ["Si", "1a", 0, 0, 0.3295], ["Si", "1b", 0.5, 0.5, 0.1573], ["Si", "1b", 0.5, 0.5, 0.8388]], "relaxed_in": "r²SCAN", "starting_structure": "a guess, made by putting other elements into another crystal's structure, and relaxing or resizing it with learned potentials"}, "ground_state": {"method": "r²SCAN", "program": "our DFT code", "energy_above_hull_meV_per_atom": 43, "magnetic_order": "ferromagnetic", "kind_of_order_is_decided_in_this_method": false}, "notes_on_the_results": {"notes": ["Within 1.5 eV of the Fermi level the density of states, per eV and atom and averaged over about 0.1 eV, is highest (1.30) at the lower end of that range. Within 1.5 eV of the Fermi level it is lowest (0.083) at +0.75 eV.", "The remaining notes are on the crystal's structure and ground state.", "The magnetic order is undecided, since the lowest states are too close to rank with confidence."]}, "run_times": {"this_property": ["Our DFT code, r²SCAN single point with density of states (6 atoms, 720 k-points, 3,969-point k-mesh for the density of states, spin-polarised): 25 s on 16 vCPUs (AMD EPYC)."]}}